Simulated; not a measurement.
{"property": "migration barrier of a dopant or an impurity", "host": "AlAs", "host_structure": "zinc-blende", "guest": "H", "defect": "interstitial H", "charge": -1, "unpaired_electrons": 0, "choice_of_charge": "A rough first look in r²SCAN tried the charges +1 and −1. This one was taken as the lowest of those over part of the gap. It needn't be the stable one at a given Fermi level.", "definition": "The highest point of the lowest path that was found on which the guest can travel without end in at least one direction, counted from the defect's lowest form (a form is a relaxed local minimum), at a fixed charge and spin. As for diffusion in equilibrium, the path needn't pass through that form, though a guest that starts there has to get out of it first. The guest may take a host atom's site while that atom stays beside it (within 3.3 Å for the lowest form, unless the path has a lower one, and about 4.7 Å on the way, or 0.3 Å more in the larger cell). It leaves out the energy to form the defect, and any trapping at others.", "method": "Plane-wave PAW DFT in our DFT code, on the host's r²SCAN lattice, with the supercell fixed and all atoms free. Forms were relaxed from many starts and joined by climbing-image elastic bands, in r²SCAN at 420 eV, in 64 sites with 2×2×2 k-points. The search then went on from its low forms and hops in 216 sites with one mean-value k-point. In all it took 39 relaxations and 41 bands in r²SCAN. r²SCAN's barrier is from single points on the deciding structures, at 520 eV with 2×2×2 k-points. HSE06's adds to each of those the change from r²SCAN to HSE06 in the 64-site cell, where both relaxed the forms and the bands. HSE06 had no search of its own. The barrier has no spin polarisation. Single points at 420 eV, with the searches' k-points, then tested the lowest form and the highest saddle against r²SCAN's triplet and, if that lay under 2.5 eV above, against a start with opposite spins. Warnings about magnetism can come from those. A charged cell has a uniform background, and no correction, which would nearly cancel in a barrier. There is no zero-point, thermal, spin–orbit or added dispersion term.", "known_errors": "Against measured barriers of interstitials, r²SCAN missed 13 in covalent semiconductors, mostly silicon, by 0.11 eV on average (at worst 0.75 too low); 5 of H, Li and He in TiO₂, SnO₂ and In₂O₃ by 0.42 eV on average (at worst 1.15 too low); and 10 loosely measured ones, most in nitrides, by 0.43 eV on average (at worst 1.15 too low). HSE06 did about as well. None was of a halogen or in HfO₂, ZrO₂ or Al₂O₃, and a measured barrier can include trapping or be along a harder direction. The search can miss a lower form or path. A second one, with other random starts and twice the effort, moved 3 of 97 barriers by over 0.1 eV. VASP, on the same structures, came within 0.02 eV of 18 r²SCAN barriers of closed-shell defects in hosts with a gap, on average, and 0.11 at worst.", "migration_barrier_eV": {"r2SCAN": 1.33, "HSE06": 1.3}, "r2SCAN_barrier_is_for_travel": "in all three dimensions", "directions": {"about": "These are r²SCAN's as relaxed, and those by extent count from form A. Directions and planes are in the conventional cell, and stand for their equivalents, which together may span more dimensions than one path does. All but the lowest had a lighter search, and so are upper bounds.", "r2SCAN_barriers_by_extent_of_travel_eV": {"in all three dimensions": 1.3}}, "path": {"about": "Structures and energies here are r²SCAN's as relaxed, before the final single points, and energies count from form A. A letter stands for all of a form's copies by symmetry, and a hop may be taken either way. Up to five of the lowest forms are listed, with those on the path. Other atoms than those named may lie well off their sites.", "forms": {"A": {"r2SCAN_energy_eV": 0.0, "is": "H between the sites. Nearest to the guest are 2 Al at 1.86 Å."}}, "hops": [{"hop": 1, "between": ["A", "A"], "largest_moves": "H by 3.6 Å", "r2SCAN_energies_along_it_eV": [0.0, 0.23, 0.99, 1.3, 0.98, 0.21, 0.0], "is_the_highest": true}, {"hop": 2, "between": ["A", "A"], "largest_moves": "H by 0.6 Å", "r2SCAN_energies_along_it_eV": [0.0, 0.01, 0.03, 0.03, 0.0]}], "a_sequence_of_hops_that_repeats": [1, 2], "at_the_highest_saddle": "Nearest to the guest are 1 Al at 1.67 Å."}, "r2SCAN_as_relaxed_by_sites_in_the_supercell_eV": {"64": 1.39, "216": 1.3, "64, for the larger cell's form and saddle": 1.39}, "structures": {"about": "The cells are the host's r²SCAN ones. The atoms are those within 4.5 Å of the guest, in Å from it, as r²SCAN relaxed them. The saddle needn't lie beside the lowest form.", "space_group": "F-43m (216)", "conventional_cell_ang": [[5.678, 0.0, 0.0], [0.0, 5.678, 0.0], [0.0, 0.0, 5.678]], "supercell_ang": [[0.0, 0.0, 17.034], [17.034, 0.0, 0.0], [0.0, 17.034, 0.0]], "lowest_form": ["H 0.00 0.00 0.00", "Al -0.93 1.14 1.13", "Al -0.93 -1.14 -1.14", "Al 1.71 1.42 -1.42", "Al 1.71 -1.43 1.43", "As -2.76 0.00 0.00", "As 0.32 -0.03 2.89", "As 0.32 -2.89 0.03", "As 0.32 0.04 -2.89", "As 0.32 2.89 -0.04", "As 3.13 0.00 0.00"], "highest_saddle": ["H 0.00 0.00 0.00", "Al 0.01 0.01 -1.67", "As 1.66 -1.62 -0.77", "As -1.62 1.66 -0.77", "As -1.38 -1.38 2.10", "Al -2.80 0.10 0.70", "Al 0.10 -2.80 0.70", "As 1.41 1.41 2.09", "Al -0.07 2.84 0.70", "Al 2.84 -0.07 0.70", "Al 0.02 0.02 3.55", "As -1.34 -1.34 -3.37", "As 1.37 1.37 -3.36", "Al -2.81 -2.81 -2.08"]}, "warnings_in_any_run_including_those_set_aside": {"cutoff_below_recommended": "The cutoff of 420 eV is below the recommended 500 eV.", "lost_moment": "An atom or the cell lost its initial magnetic moment."}, "run_times": ["a first look at one charge, with several r²SCAN relaxations side by side, in our DFT code (65 atoms): 532 s on 16 vCPUs (AMD EPYC).", "a stretch of the search, which is many r²SCAN relaxations and elastic bands, in our DFT code, 3 runs (65 to 217 atoms): 3,131 to 6,215 s each on 16 vCPUs (AMD EPYC).", "r²SCAN single point, in our DFT code, 2 runs (65 atoms): 46 to 55 s each on 16 vCPUs (AMD EPYC).", "r²SCAN single point, at the higher cutoff and on the finer mesh, in our DFT code, 2 runs (217 atoms): 330 to 333 s each on 16 vCPUs (AMD EPYC).", "relaxations in r²SCAN and then in HSE06, in our DFT code (65 atoms): 357 s on 16 vCPUs (Intel Xeon).", "elastic bands in r²SCAN and then in HSE06, with their ends' relaxations, in our DFT code (65 atoms): 1,064 s on 16 vCPUs (AMD EPYC).", "HSE06 single point, in our DFT code (65 atoms): 145 s on 16 vCPUs (AMD EPYC).", "r²SCAN single points that test a closed shell against spin-polarised states, in our DFT code (217 atoms): 796 s on 16 vCPUs (AMD EPYC).", "r²SCAN and HSE06 single points that test a closed shell against spin-polarised states, in our DFT code, 2 runs (65 atoms): 908 to 1,105 s each on 16 vCPUs (AMD EPYC)."]}